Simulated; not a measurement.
{"material": "amorphous Sb₁₅Ge₁₃Te₄₈Se₂₄", "nominal_atomic_percent": {"Ge": 13.0, "Sb": 15.0, "Se": 24.0, "Te": 48.0}, "how_its_cells_were_made": "A learned potential (a NEP) cooled 6 melts of about 100 atoms (starting temperature 1200 K) at 0.7 K/ps, under 0.3 GPa, and another, PET-MAD, annealed them. VASP, in r²SCAN+rVV10 without spin, then relaxed each glass's atoms and volume at 0 K. The melts were cooled under a load, which was chosen to bring six trial glasses near their measured densities. So fast a quench leaves more disorder than a real glass has, and the composition may really crystallise or unmix.", "cell": "Number 5 of 6. One cell's values scatter about the glass's.", "atoms_in_the_cell": {"Ge": 13, "Sb": 14, "Se": 24, "Te": 47}, "structure": {"method": "A learned potential's quench, last relaxed in r²SCAN+rVV10 by our DFT code.", "cubic_cell_side_angstrom": 14.83, "positions_angstrom": {"Ge": [[12.01, 8.54, 5.01], [6.45, 8.09, 6.89], [10.41, 11.22, 10.39], [9.04, 3.59, 10.46], [2.75, 4.76, 0.89], [3.17, 1.6, 14.45], [14.13, 5.07, 0.08], [8.42, 0.39, 8.53], [10.18, 9.74, 2.26], [2.42, 4.31, 5.52], [13.67, 6.04, 5.67], [4.77, 14.59, 8.13], [8.13, 6.53, 10.1]], "Sb": [[14.7, 10.82, 2.93], [7.35, 12.63, 2.19], [12.3, 0.06, 12.95], [7.17, 1.31, 1.13], [11.31, 3.31, 6.49], [3.54, 1.05, 4.38], [3.92, 10.21, 2.0], [13.61, 7.87, 12.67], [13.89, 10.58, 10.11], [5.94, 2.25, 11.73], [12.16, 14.31, 2.01], [1.05, 0.96, 7.68], [9.54, 9.07, 12.96], [7.67, 3.2, 4.56]], "Se": [[12.02, 7.2, 6.99], [6.59, 0.16, 3.39], [0.4, 7.17, 14.67], [13.92, 7.63, 3.9], [1.6, 10.68, 0.94], [12.23, 5.31, 1.52], [5.12, 0.51, 13.54], [10.0, 7.97, 3.88], [10.17, 1.89, 9.22], [8.41, 8.0, 8.25], [3.33, 14.02, 6.32], [13.93, 1.75, 9.29], [12.88, 4.12, 4.55], [12.28, 12.7, 10.34], [10.32, 5.59, 10.45], [0.57, 3.63, 1.43], [3.97, 2.64, 1.62], [12.08, 9.19, 0.92], [5.73, 5.05, 3.73], [8.72, 14.12, 0.52], [7.01, 4.49, 9.53], [11.04, 8.94, 10.64], [8.99, 11.51, 12.28], [14.42, 10.38, 12.62]], "Te": [[2.0, 5.95, 3.4], [12.2, 1.76, 0.37], [4.76, 4.64, 12.75], [10.17, 1.39, 4.81], [12.57, 11.08, 5.52], [10.92, 6.99, 0.18], [13.01, 4.36, 12.61], [9.65, 13.63, 6.82], [0.18, 0.38, 12.15], [0.9, 2.15, 4.87], [3.33, 7.85, 5.11], [3.03, 8.57, 12.87], [1.47, 11.83, 9.24], [8.54, 2.71, 12.88], [2.31, 3.38, 12.72], [4.18, 6.69, 9.12], [14.8, 13.67, 3.66], [4.64, 10.42, 11.6], [12.81, 0.53, 7.31], [9.32, 11.15, 8.03], [1.89, 10.56, 4.95], [2.66, 13.78, 2.66], [14.44, 4.75, 10.19], [6.41, 1.7, 7.47], [10.35, 11.96, 3.56], [3.28, 0.69, 10.11], [6.95, 6.96, 2.46], [7.73, 5.15, 0.42], [0.53, 7.4, 10.52], [6.17, 12.47, 8.58], [9.18, 3.39, 2.11], [7.47, 14.04, 10.63], [9.04, 5.11, 5.99], [0.01, 9.93, 6.92], [7.36, 9.74, 5.06], [5.37, 11.54, 5.6], [2.81, 12.5, 11.62], [5.08, 5.73, 6.52], [0.84, 5.65, 7.24], [4.3, 9.25, 7.96], [7.13, 7.7, 12.19], [1.27, 14.66, 14.68], [8.01, 9.75, 0.84], [4.99, 12.39, 0.55], [12.62, 12.65, 14.66], [4.6, 8.02, 0.27], [3.03, 2.95, 8.48]]}}, "density": {"method": "The volume that VASP's r²SCAN+rVV10 gave after the learned potential's quench.", "known_error": "It was about 4% under the measured density in 32 chalcogenide glasses and films.", "g_per_cm3": 5.37}, "thermal_conductivity": {"method": "Calculated by the harmonic theory of Allen and Feldman, in r²SCAN+rVV10 without spin, by our plane-wave PAW DFT code. That relaxed the cell's atoms again at its volume, to 0.003 eV/Å, and found its force constants by perturbation theory, at 300 eV and Γ. They were interpolated to 4×4×4 wavevectors. The long-ranged forces of the Born charges are left out in this cell, where the filled and empty levels at that k-point, which may be a defect's, lie within 0.5 eV, and the levels there are smeared by 0.05 eV. A mode's diffusivity sums its couplings to the others by the heat flux, and we gave that sum's delta function a Gaussian's standard deviation of 0.3 meV, which is four spacings of the lower half of the modes. The modes have Bose–Einstein statistics, and the structure is frozen at every temperature. Anharmonicity, the long free paths of sound waves, any electrons' heat and a film's interfaces are left out.", "known_error": "It usually reads low, and it failed its check on changes. For about 35 chalcogenide glasses and films at room temperature, it gave a median of about 0.75 of the measured value, and 0.6 to 1.15 for eight in ten. Most bulk selenides read about 0.7, as did Ge₂Sb₂Te₅, the best-measured film, while one laboratory's films and two Te-rich glasses mostly read high. It followed the changes among bulk Ge–Ga–Se glasses, but among like tellurides it did worse than assuming none. Other temperatures are unchecked, and many such glasses soften or crystallise below 600 K.", "cautions": ["Some of these results are doubtful; see the notes after them."], "at_300_k_w_per_m_k": 0.134, "along_x_y_and_z_at_300_k_w_per_m_k": [0.135, 0.144, 0.123], "by_temperature_w_per_m_k": {"100 K": 0.126, "150 K": 0.131, "200 K": 0.133, "250 K": 0.134, "300 K": 0.134, "400 K": 0.135, "500 K": 0.135, "600 K": 0.135}, "notes_on_the_results": {"cautions": ["In this cell, some interpolated modes away from Γ are imaginary, and are left out."]}}, "run_times": ["r²SCAN+rVV10 relaxation, perturbation theory and Allen–Feldman sums in our DFT code (98 atoms): 1,111 s on 16 vCPUs (AMD EPYC)."]}